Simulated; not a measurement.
{"formula": "V5Ga3", "space_group": "I4/mcm", "property": "altermagnetism and spin splitting", "method": {"name": "r²SCAN", "program": "dft", "known_error": "Its classing of a given order agreed with a second analysis for all 137 antiferromagnets in our tests, and r²SCAN overstated the largest splitting by 40% in the one metal that we set against photoemission (Yang et al., arXiv:2405.12575)."}, "notes": ["The remaining notes are on the crystal's structure and ground state.", "r²SCAN can give a metal moments that are too large, or that the real one lacks, and can choose the wrong order."], "structure": {"cell": {"a": 9.737, "c": 4.762}, "sites": [["V", "4b", 0, 0.5, 0.25], ["V", "16k", 0.0747, 0.2272, 0], ["Ga", "4a", 0, 0, 0.25], ["Ga", "8h", 0.1669, 0.6669, 0]], "relaxed_in": "r²SCAN", "starting_structure": "a calculated one from the Alexandria database"}, "values": {"is_altermagnet": true, "largest_spin_moment_within_a_sphere_μB": 1.31, "wave_type": "g", "mean_splitting_in_the_top_1_eV_of_filled_states_eV": 0.019, "mean_splitting_in_the_bottom_1_eV_of_empty_states_eV": 0.013, "largest_splitting_in_those_filled_states_eV": 0.167, "largest_spin_polarisation_of_a_current_percent": 0, "is_clearly_below_other_sorts_of_order": false, "best_other_order_less_best_altermagnet_meV_per_magnetic_atom": 2.5}, "ground_state": {"method": "r²SCAN", "program": "dft", "energy_above_hull_meV_per_atom": 9, "magnetic_order": "antiferromagnetic"}, "notes_on_the_results": {"notes": ["In the calculated order, spins are opposed in all of the V2–V2 pairs at 2.73 Å and in all at 2.79 Å. An element's sites are numbered as they come in the structure. The real crystal's pattern can be another.", "It is an altermagnet, of g-wave type. No translation or inversion takes one spin's atoms to the other's, but a twofold rotation does. So the two spins' bands are split, with a sign that changes across four surfaces through Γ. Of the orders that were searched, the best that isn't an altermagnet lies within 4 meV per magnetic atom of it, which is too close to rank. That compares the best order of each sort on the structure and k-points of the search's rougher runs, and so leaves out what each gains by relaxing. An order that alternates from cell to cell is no altermagnet. For each of the 3 distinct ways to double the cell, the one that is most like this order was also run, with no atom moved from this order's own relaxed structure. The lowest of those, which alternates across the (100) planes, lies 28 meV per magnetic atom higher. The energy that is given for the best other order counts the lowest of the doubled cells too.", "The splittings leave out spin–orbit coupling, and are between each band and the same band of the other spin at its k-point. A mean splitting is over a mesh of 1,009 k-points that is skewed to keep off the planes where symmetry allows no splitting. The largest splitting found in the top 1 eV of the filled states is 0.17 eV, between −0.75 and −0.58 eV from the Fermi level, at a point near k = (0.5, 0.2, 0.24). Bands are paired in order of energy, which understates a splitting where they cross. By its symmetry, a current is unpolarised in every direction. Here k is in the reciprocal axes of the conventional cell.", "The remaining notes are on the crystal's structure and ground state.", "The crystal's relaxation began in space group C2/m with 16 atoms in the primitive cell, and ended within 0.03 Å of the higher symmetry of space group I4/mcm."]}, "run_times": {"this_property": ["r²SCAN single point with band energies (16 atoms, 375 k-points, bands at 504 k-points, spin-polarised): 3.5 min on 16 vCPUs (AMD EPYC).", "r²SCAN single point, 5 runs (spin-polarised): from 61 s (16 atoms, 192 k-points) to 4.3 min (32 atoms, 96 k-points) on 16 vCPUs (AMD EPYC), summing to 12 min.", "Together these used 4.2 vCPU-hours."]}}